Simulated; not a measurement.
{"formula": "LaFeSi2", "space_group": "Cmcm", "property": "Raman spectrum", "method": {"name": "harmonic modes at Γ, from force constants by displacements in r²SCAN", "program": "The DFT code, with our own scripts for the modes and their symmetries", "known_error": "In our tests on 8 metals, half of 23 measured Raman lines were met within 2.1%, but three were 13 to 15% off."}, "notes": ["Only a few kinds of bond are examined in naming a mode's motion, so it may also stretch others.", "The lines' areas aren't calculated.", "The magnetic order has less symmetry than the atoms, and the modes are averaged over its domains, so any splitting that it causes is left out.", "Scattering by magnons is left out.", "The k-points can move a metal's low modes far: in our tests a denser mesh raised one by half in one metal, and made a large imaginary one real in another.", "The remaining notes are on the crystal's structure and ground state.", "r²SCAN puts the magnetic metals Cr, Fe and Co too low in energy beside many of their compounds, so one that has been made can seem unstable, most of all where that element is among its competing phases.", "r²SCAN can give a metal moments that are too large, or that the real one lacks, and can choose the wrong order."], "caution": "Some of these results are doubtful; see the notes after them.", "values": {"lines_allowed_by_symmetry": 12, "strongest_line_cm-1": null, "strongest_line_percent_of_area": null, "strongest_line_efficiency_1e-9_per_cm_per_sr": null, "total_efficiency_1e-9_per_cm_per_sr": null, "lines": [{"frequency_cm-1": 102, "symmetry": "B1g", "kinetic_energy_and_motion": "La 79%"}, {"frequency_cm-1": 105, "symmetry": "B3g", "kinetic_energy_and_motion": "La 93%"}, {"frequency_cm-1": 117, "symmetry": "Ag", "kinetic_energy_and_motion": "La 98%"}, {"frequency_cm-1": 144, "symmetry": "B1g", "kinetic_energy_and_motion": "Fe 71%, Si 23%"}, {"frequency_cm-1": 158, "symmetry": "B3g", "kinetic_energy_and_motion": "Fe 71%, Si 23%"}, {"frequency_cm-1": 172, "symmetry": "B1g", "kinetic_energy_and_motion": "Si 85%"}, {"frequency_cm-1": 207, "symmetry": "Ag", "kinetic_energy_and_motion": "Fe 99%"}, {"frequency_cm-1": 225, "symmetry": "Ag", "kinetic_energy_and_motion": "Si 98%; stretches Fe–Si"}, {"frequency_cm-1": 331, "symmetry": "B1g", "kinetic_energy_and_motion": "Si 78%, Fe 22%; stretches Fe–Si"}, {"frequency_cm-1": 333, "symmetry": "Ag", "kinetic_energy_and_motion": "Si 100%; stretches Si–Si"}, {"frequency_cm-1": 366, "symmetry": "B3g", "kinetic_energy_and_motion": "Si 82%, Fe 17%; stretches Fe–Si"}, {"frequency_cm-1": 382, "symmetry": "B3g", "kinetic_energy_and_motion": "Si 91%; stretches Si–Si and Fe–Si"}], "optical_modes_by_where_symmetry_allows_them": {"Raman": "4Ag + 4B1g + 4B3g", "infrared": "3B1u + 3B2u + 3B3u"}}, "structure": {"cell": {"a": 4.224, "b": 17.22, "c": 4.091}, "sites": [["La", "4c", 0, 0.1051, 0.25], ["Fe", "4c", 0, 0.7498, 0.25], ["Si", "4c", 0, 0.3158, 0.25], ["Si", "4c", 0, 0.4632, 0.25]], "relaxed_in": "r²SCAN", "starting_structure": "a calculated one from the Materials Project"}, "ground_state": {"method": "r²SCAN", "program": "dft", "energy_above_hull_meV_per_atom": 3, "magnetic_order": "antiferromagnetic"}, "notes_on_the_results": {"notes": ["In frozen waves, with the same functional and other k-points, the mode nearest to the one at 158 cm⁻¹ lies at 147, so that frequency is doubtful.", "In r²SCAN the crystal has no gap, so any laser would be in resonance.", "A separate calculation of its harmonic spectrum, by frozen waves, found no imaginary mode at its own wavevectors.", "The remaining notes are on the crystal's structure and ground state.", "In its magnetic order, a distortion strains the crystal by up to 0.8%, which is averaged out in the structure that is given."]}, "run_times": {"this_property": ["r²SCAN finite-difference Γ-point phonons with their ground state (16 atoms, 350 k-points, spin-polarised): 1.7 h on 16 vCPUs (AMD EPYC)."]}}